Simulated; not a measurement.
{"material": "amorphous Ge₅₀Sb₁₃Si₇S₃₀", "nominal_atomic_percent": {"Ge": 50.0, "S": 30.0, "Sb": 13.0, "Si": 7.0}, "how_its_cells_were_made": "A learned potential (a NEP) cooled 6 melts of about 100 atoms (starting temperature 1200 K) at 0.7 K/ps, under 0.3 GPa, and another, PET-MAD, annealed them. VASP, in r²SCAN+rVV10 without spin, then relaxed each glass's atoms and volume at 0 K. The melts were cooled under a load, which was chosen to bring six trial glasses near their measured densities. So fast a quench leaves more disorder than a real glass has, and the composition may really crystallise or unmix.", "cell": "Number 2 of 6. One cell's values scatter about the glass's.", "atoms_in_the_cell": {"Ge": 51, "S": 30, "Sb": 14, "Si": 7}, "structure": {"method": "A learned potential's quench, last relaxed in r²SCAN+rVV10 by our DFT code.", "cubic_cell_side_angstrom": 13.584, "positions_angstrom": {"Ge": [[3.62, 3.89, 10.29], [3.75, 3.95, 12.88], [6.34, 11.64, 9.0], [1.97, 0.22, 11.74], [3.91, 0.4, 1.43], [11.92, 11.75, 3.6], [6.3, 11.03, 11.36], [5.26, 4.93, 5.36], [8.02, 11.62, 4.4], [3.25, 7.36, 7.71], [4.02, 11.92, 8.18], [11.95, 5.34, 8.68], [0.55, 7.55, 13.54], [4.9, 1.43, 5.7], [5.5, 11.0, 4.57], [1.7, 12.72, 4.91], [8.61, 5.37, 7.11], [4.05, 12.69, 5.8], [7.05, 4.06, 3.94], [4.47, 1.78, 9.32], [5.92, 7.56, 10.1], [9.77, 10.67, 2.91], [11.74, 2.03, 3.18], [9.5, 2.93, 10.07], [13.24, 0.72, 12.52], [11.55, 4.92, 0.78], [1.79, 10.18, 5.23], [1.69, 13.56, 2.53], [9.29, 7.63, 6.3], [13.22, 2.91, 0.23], [6.05, 8.98, 5.94], [2.55, 11.43, 12.29], [4.68, 5.75, 9.02], [6.21, 2.2, 7.63], [3.26, 9.63, 8.87], [9.49, 11.38, 6.56], [8.47, 12.72, 8.39], [9.28, 1.66, 5.82], [6.74, 11.62, 0.2], [6.29, 4.65, 7.52], [2.6, 0.05, 9.3], [8.5, 1.53, 8.1], [4.49, 7.18, 5.61], [0.21, 13.3, 8.41], [6.81, 9.26, 8.31], [0.51, 2.12, 2.4], [12.87, 10.17, 5.31], [0.69, 10.18, 13.48], [8.27, 0.46, 3.96], [9.24, 4.02, 5.1], [1.86, 3.8, 3.65]], "S": [[7.52, 5.0, 1.96], [8.91, 0.52, 11.98], [12.43, 10.04, 12.02], [1.32, 4.41, 13.02], [12.16, 4.81, 11.02], [9.95, 11.2, 0.63], [2.89, 7.28, 0.51], [1.47, 3.68, 9.55], [1.11, 5.99, 3.45], [11.89, 7.71, 9.15], [3.62, 4.23, 2.24], [1.01, 9.9, 9.25], [5.52, 0.5, 10.95], [9.08, 9.36, 7.79], [7.75, 8.05, 4.71], [12.27, 8.81, 1.71], [9.98, 7.75, 13.08], [3.26, 1.59, 13.1], [6.62, 2.25, 0.12], [1.09, 6.88, 7.43], [9.62, 5.21, 9.12], [7.17, 6.68, 11.74], [1.41, 6.97, 10.91], [9.71, 4.13, 13.16], [6.89, 9.25, 0.62], [4.14, 11.9, 0.4], [8.28, 9.88, 11.06], [7.29, 3.48, 10.65], [1.83, 10.02, 2.9], [4.38, 7.46, 3.34]], "Sb": [[12.11, 1.03, 10.05], [11.74, 7.7, 5.2], [0.56, 1.19, 6.24], [13.3, 12.39, 1.19], [10.14, 8.01, 2.85], [9.65, 1.11, 1.76], [6.03, 1.68, 3.35], [4.18, 9.83, 2.31], [11.44, 4.59, 3.69], [11.61, 0.42, 5.22], [4.23, 9.26, 11.35], [12.12, 11.14, 7.66], [3.13, 3.46, 6.02], [10.18, 12.48, 10.46]], "Si": [[11.11, 9.5, 0.01], [7.12, 1.68, 11.7], [8.38, 3.29, 0.97], [2.89, 6.24, 2.32], [0.64, 4.92, 11.04], [8.02, 8.45, 12.58], [0.37, 7.86, 9.18]]}}, "density": {"method": "The volume that VASP's r²SCAN+rVV10 gave after the learned potential's quench.", "known_error": "It was about 4% under the measured density in 32 chalcogenide glasses and films.", "g_per_cm3": 4.35}, "thermal_conductivity": {"method": "Calculated by the harmonic theory of Allen and Feldman, in r²SCAN+rVV10 without spin, by our plane-wave PAW DFT code. That relaxed the cell's atoms again at its volume, to 0.003 eV/Å, and found its force constants by perturbation theory, at 300 eV and Γ. They were interpolated to 4×4×4 wavevectors. The long-ranged forces of the Born charges are left out in this cell, where the filled and empty levels at that k-point, which may be a defect's, lie within 0.5 eV, and the levels there are smeared by 0.05 eV. A mode's diffusivity sums its couplings to the others by the heat flux, and we gave that sum's delta function a Gaussian's standard deviation of 0.55 meV, which is four spacings of the lower half of the modes. The modes have Bose–Einstein statistics, and the structure is frozen at every temperature. Anharmonicity, the long free paths of sound waves, any electrons' heat and a film's interfaces are left out.", "known_error": "It usually reads low, and it failed its check on changes. For about 35 chalcogenide glasses and films at room temperature, it gave a median of about 0.75 of the measured value, and 0.6 to 1.15 for eight in ten. Most bulk selenides read about 0.7, as did Ge₂Sb₂Te₅, the best-measured film, while one laboratory's films and two Te-rich glasses mostly read high. It followed the changes among bulk Ge–Ga–Se glasses, but among like tellurides it did worse than assuming none. Other temperatures are unchecked, and many such glasses soften or crystallise below 600 K.", "at_300_k_w_per_m_k": 0.228, "along_x_y_and_z_at_300_k_w_per_m_k": [0.245, 0.225, 0.215], "by_temperature_w_per_m_k": {"100 K": 0.195, "150 K": 0.214, "200 K": 0.222, "250 K": 0.226, "300 K": 0.228, "400 K": 0.231, "500 K": 0.232, "600 K": 0.233}}, "run_times": ["r²SCAN+rVV10 relaxation, perturbation theory and Allen–Feldman sums in our DFT code (102 atoms): 470 s on 16 vCPUs (AMD EPYC)."]}